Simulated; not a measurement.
{"material": "amorphous Al₅₂P₂₇B₂₁ oxide", "nominal_atomic_percent": {"Al": 18.77, "B": 7.58, "O": 63.9, "P": 9.75}, "how_its_cells_were_made": "The learned potential PET-MAD-S 1.6 cooled 6 melts of about 100 atoms (starting temperature 3700 to 4100 K) at 100 to 110 K/ps, with its pressure corrected to DFT's, to 45% of their starting temperature, and then to 300 K in a few ps. VASP, in r²SCAN+rVV10 without spin, then relaxed each glass's atoms and volume at 0 K. Springs kept the hot anions from pairing. So fast a quench leaves more disorder than a real glass has, and the composition may really crystallise or unmix.", "cell": "Number 2 of 6. One cell's values scatter about the glass's.", "atoms_in_the_cell": {"Al": 18, "B": 8, "O": 64, "P": 10}, "structure": {"method": "A learned potential's quench, last relaxed in r²SCAN+rVV10 by our DFT code.", "cubic_cell_side_angstrom": 10.588, "positions_angstrom": {"Al": [[9.57, 10.28, 4.32], [5.22, 2.97, 8.38], [5.55, 5.27, 6.67], [4.71, 4.37, 2.19], [7.04, 7.28, 5.11], [2.1, 7.52, 0.46], [2.37, 2.22, 9.09], [7.2, 8.78, 2.51], [7.46, 1.36, 9.38], [8.76, 9.68, 0.15], [7.45, 2.94, 3.68], [8.04, 4.24, 6.6], [1.01, 2.23, 4.65], [0.22, 5.37, 0.51], [2.06, 6.87, 6.58], [6.41, 9.0, 8.98], [2.95, 5.2, 9.25], [7.2, 5.65, 2.47]], "B": [[1.35, 0.59, 7.1], [3.75, 1.15, 6.76], [4.02, 2.03, 0.72], [6.98, 0.34, 4.35], [0.32, 0.56, 1.08], [8.89, 7.04, 0.89], [5.08, 0.07, 2.13], [9.85, 1.91, 2.5]], "O": [[4.81, 1.8, 7.11], [0.86, 10.15, 7.88], [1.71, 7.89, 2.17], [5.6, 8.21, 5.61], [2.18, 6.02, 8.01], [0.86, 1.03, 5.97], [4.93, 6.72, 7.43], [7.79, 0.96, 7.69], [6.54, 1.39, 3.72], [7.53, 9.06, 7.55], [4.97, 9.14, 7.96], [9.66, 10.52, 1.29], [4.56, 5.69, 9.77], [8.69, 2.54, 2.46], [9.08, 3.48, 7.88], [6.31, 4.15, 2.89], [3.2, 8.24, 6.46], [5.95, 9.69, 1.81], [0.23, 4.96, 2.2], [10.23, 1.23, 3.75], [10.5, 6.23, 4.29], [0.79, 0.41, 10.22], [4.39, 10.39, 3.36], [6.04, 2.2, 9.64], [6.94, 7.24, 3.34], [2.25, 9.51, 4.06], [4.41, 4.45, 5.7], [8.59, 4.99, 3.46], [7.87, 9.96, 3.71], [4.8, 1.17, 1.47], [0.43, 7.5, 6.31], [3.16, 1.5, 10.41], [10.04, 4.28, 10.05], [6.15, 7.62, 10.1], [2.43, 5.87, 5.18], [8.29, 8.31, 1.18], [8.74, 7.69, 5.33], [10.52, 9.02, 3.55], [9.06, 1.98, 9.83], [6.95, 5.71, 5.8], [4.08, 3.37, 0.97], [0.27, 1.9, 1.54], [1.4, 10.32, 1.85], [1.63, 8.66, 9.77], [0.7, 2.62, 8.75], [8.16, 5.95, 1.06], [6.74, 0.03, 5.68], [3.47, 3.57, 8.72], [9.8, 9.23, 9.41], [3.63, 0.31, 5.63], [6.36, 4.13, 7.66], [2.28, 3.34, 5.33], [2.42, 1.42, 3.7], [2.59, 1.12, 7.6], [3.48, 4.53, 3.41], [5.44, 6.0, 1.45], [9.42, 5.52, 6.46], [0.01, 3.7, 4.29], [9.17, 10.26, 6.03], [1.91, 5.77, 0.08], [7.88, 3.12, 5.32], [3.86, 7.71, 0.49], [7.28, 10.23, 9.96], [10.18, 7.02, 0.46]], "P": [[4.67, 8.11, 6.85], [10.11, 4.89, 3.52], [0.64, 9.73, 9.36], [3.12, 4.54, 4.9], [9.85, 3.09, 9.11], [1.27, 9.17, 2.83], [7.84, 10.36, 6.77], [9.87, 6.72, 5.68], [5.01, 6.78, 0.14], [3.17, 0.22, 4.16]]}}, "density": {"method": "The volume that VASP's r²SCAN+rVV10 gave after the learned potential's quench.", "known_error": "It was 4% from the measured density (root mean square) in 45 oxide glasses and dense films.", "g_per_cm3": 2.67}, "thermal_conductivity": {"method": "Calculated by the harmonic theory of Allen and Feldman, in r²SCAN+rVV10 without spin, by our plane-wave PAW DFT code. That relaxed the cell's atoms again at its volume, to 0.003 eV/Å, and found its force constants by perturbation theory, at 500 eV and Γ. They were interpolated to 4×4×4 wavevectors, with the long-ranged forces of the Born charges. A mode's diffusivity sums its couplings to the others by the heat flux, and we gave that sum's delta function a Gaussian's standard deviation of 1.6 meV, which is four spacings of the lower half of the modes. The modes have Bose–Einstein statistics, and the structure is frozen at every temperature. Anharmonicity, the long free paths of sound waves, any electrons' heat and a film's interfaces are left out.", "known_error": "It usually reads low, and it failed its check on films. For about 55 bulk oxide glasses at room temperature, it gave a median 0.8 of the measured value, and 0.65 to 1.1 for eight in ten. About a quarter of those were measured as diffusivities, which we multiplied by our own heat capacities. For 19 oxide and nitride films the median was 0.8 too, but that range was 0.5 to 1.6, and it predicted the changes between one laboratory's films no better than assuming none. In–Zn and In–Ga–Zn oxides read 0.45 to 0.75, and no oxide of Hf or Zr could be checked. Other temperatures are nearly unchecked, and the cold values can be much lower still, as Si₃N₄'s was at 100 K.", "at_300_k_w_per_m_k": 0.882, "along_x_y_and_z_at_300_k_w_per_m_k": [0.937, 0.803, 0.908], "by_temperature_w_per_m_k": {"100 K": 0.424, "150 K": 0.596, "200 K": 0.721, "250 K": 0.813, "300 K": 0.882, "400 K": 0.978, "500 K": 1.04, "600 K": 1.08}}, "dielectric_response": {"method": "Perturbation theory in r²SCAN+rVV10 by our DFT code, on a shifted 2×2×2 mesh, with the ions' part from the harmonic modes at Γ. One soft mode can dominate that part in a cell.", "known_error": "These weren't themselves checked against measurements. In 356 oxide cells both constants were a median 2% above those of a method in VASP, whose static constant erred by about 25% against measured oxides. That one was 1.6 to 1.8 times too high for five of nine films with much La or Zr, and only 0.4 to 0.6 of the four highest measured constants, those of Nb₂O₅, SrTa₂O₆, LaLuO₃ and a bismuth borate.", "electronic_dielectric_constant": 2.47, "static_dielectric_constant": 5.48, "mean_born_charges_e": {"Al": 2.8, "B": 2.32, "O": -1.63, "P": 3.56}}, "run_times": ["r²SCAN+rVV10 relaxation, perturbation theory with a field and Allen–Feldman sums in our DFT code (100 atoms): 267 s on 16 vCPUs (AMD EPYC)."]}